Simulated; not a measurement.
{"formula": "Tl2MoI4Cl2", "space_group": "P-1", "property": "effective masses", "method": {"name": "r²SCAN+U+rVV10 without spin–orbit coupling or phonons, as the bare bands' conductivity masses, averaged over each edge's carriers at 300 K", "program": "The DFT code and BoltzTraP2 26.3.1", "known_error": "We have no test on magnets, whose masses depend strongly on the functional and the U."}, "notes": ["A carrier's mass is the harmonic mean over directions.", "The distance to the next band is the least at one k-point, among the states within 0.1 eV of the edge.", "Spin–orbit coupling on its heavy atoms can change the masses markedly.", "The moments are held in their order, which a real crystal may have lost at 300 K. Another order, even of nearly the same energy, can halve or double a heavy mass.", "Values are capped at 50 mₑ. A heavier mass is only rough, and the interpolation's noise can make it far too light.", "These masses can depend strongly on the U, and with the same U two codes differed by a quarter in one of our tests. Real carriers in such a crystal may hop as small polarons, which are left out.", "The remaining notes are on the crystal's structure and ground state.", "r²SCAN+U+rVV10 can choose the wrong magnetic order, or give one to a crystal that really has none."], "caution": "The crystal's structure or ground state is in some doubt; see the notes after the results.", "structure": {"cell": {"a": 6.224, "b": 6.914, "c": 7.438, "alpha": 105.81, "beta": 93.45, "gamma": 98.63}, "sites": [["Tl", "2i", 0.1663, 0.7501, 0.4338], ["Mo", "1a", 0, 0, 0], ["I", "2i", 0.2057, 0.6554, 0.9436], ["I", "2i", 0.3057, 0.2229, 0.3141], ["Cl", "2i", 0.229, 0.1237, 0.7843]], "relaxed_in": "r²SCAN+U+rVV10 (U = 2.7 eV on Mo)", "starting_structure": "a calculated one from the Alexandria database"}, "values": {"electron_mass_mₑ": 1.9, "electron_masses_by_direction_mₑ": {"at 8° from b": 0.83, "along a": 3.0, "normal to the ab plane": "over 50"}, "electron_density_of_states_mass_mₑ": 2.7, "effective_density_of_conduction_states_at_300_K_per_cm3": 1.1e+20, "distance_to_the_next_conduction_band_of_its_spin_eV": 1.82, "hole_mass_mₑ": 1.7, "hole_masses_by_direction_mₑ": {"at 17° from [110]": 0.77, "at 17° from [1−10]": 2.5, "at 16° from the normal to the ab plane": 9.8}, "hole_density_of_states_mass_mₑ": 3.0, "effective_density_of_valence_states_at_300_K_per_cm3": 1.3e+20, "distance_to_the_next_valence_band_of_its_spin_eV": 0.0}, "ground_state": {"method": "r²SCAN+U+rVV10", "program": "dft", "energy_above_hull_meV_per_atom": 67, "magnetic_order": "antiferromagnetic", "kind_of_order_is_decided_in_this_method": false}, "notes_on_the_results": {"notes": ["Electrons: 0.83 mₑ at 8° from b, 3.01 along a and 110 normal to the ab plane, with a harmonic mean of 1.94. Their density-of-states mass, with all bands and valleys, is 2.68 mₑ. At the edge's own wavevector, the next band of its spin lies 1.95 eV higher. Among the states within 0.1 eV of the edge, that vertical distance falls to about 1.82 eV.", "The magnetic cell is twice as large as the crystal's primitive cell. That folds the bands, so the next band can be the same one, brought from another wavevector.", "The remaining notes are on the crystal's structure and ground state.", "The crystal's relaxation began in space group C2/m with 9 atoms in the primitive cell, and didn't keep that symmetry.", "The magnetic order is undecided, since the lowest states are too close to rank with confidence.", "The gap depends on the order: in r²SCAN+U+rVV10 and on the same k-points, another state, with a net moment of 2.0 μB per formula unit, has a gap that is 0.07 eV narrower.", "Against the structure on which the magnetic orders were first compared, the lowest one's relaxation strains the crystal by up to 10.6% and shifts atoms by up to 0.80 Å.", "The gap in r²SCAN+U+rVV10 may be too narrow, but a U on Mo or W can also open a gap in a crystal that is really a metal."]}, "run_times": {"this_property": ["r²SCAN+U+rVV10 single point with band energies, 5 runs (18 atoms, 72 k-points, spin-polarised): from 59 s (bands at 50 k-points) to 6.0 min (bands at 320 k-points) on 16 vCPUs (Intel Xeon), summing to 15 min.", "BoltzTraP2, band interpolation and Boltzmann transport (18 atoms, 10 bands, 585 irreducible k-points): 10 s on 4 vCPUs (Intel Xeon).", "Together these used 4.1 vCPU-hours."]}}